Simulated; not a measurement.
{"formula": "Cu2CoSiS4", "space_group": "I-42m", "property": "barrier to an ion's migration", "of": {"ion": "Cu", "charge": 1, "mechanism": "interstitial", "path": "the easiest"}, "method": {"name": "r²SCAN in a supercell, on paths from nudged elastic bands in the learned potential PET-OMat", "program": "The DFT code, with UPET 0.3.1 and ASE 3.30 for the paths", "known_error": "For insulators' own interstitials we have compared only four barriers with measurements, and plain r²SCAN was 0.2 to 0.4 eV too low for F in three fluorites, and 0.06 for Ag in AgBr; none of those tests was on a magnet."}, "notes": ["The barrier is the least energy, above the lowest form of one isolated interstitial, at which the hops that were found join into an endless path. The energy to make the interstitial, its binding to other defects, and zero-point motion are left out.", "The supercell has 64 atoms and repeats every 10.4 Å, with the crystal's lattice held. The interstitial is made by adding Cu⁺, against a uniform background charge, so no polaron goes with it.", "The potential's own figures, the hops' lengths and the size corrections come from structures that the learned potential PET-OMat relaxed and DFT didn't. The potential was trained on PBE, and has no notion of charge.", "Each energy has its own size correction, for the strain between the defect and its periodic copies, which the potential finds in a cell of 320 atoms.", "The limiting hop is that of DFT's path, and needn't be the one that sets the potential's own barrier.", "PET-OMat takes no spins as input, and learned mostly from parallel ones.", "The search follows a limited number of forms and hops, and can miss a lower path.", "Fixed settings of the search for hops, unless a run says otherwise: BFGS relaxes the defect's forms to 0.015 eV/Å or for 150 steps, whichever comes first. Each hop is first relaxed halfway along, in up to 5 of the roomiest ways past the atoms in between. Only hops that may bear on a barrier, and a few more, get a band, by one of those ways. Another way gets one only if its middle lies below that band's top, so a lower way can be missed. A band starts with 5 to 9 images between its ends, and has springs of 1 eV/Å² and the improved tangent. FIRE moves it to 0.3 eV/Å or for 25 steps, and then, with its top image climbing and looser limits for the others, to 0.04 eV/Å or for 80 steps. A band that passes a resting place is split there. A top image that hasn't settled is then moved on its own, by BFGS. A hop is given up if its ends relax to other places, if over 0.12 eV/Å is left on its top image, or if an atom jumps over 2.2 Å between images. In a larger cell BFGS relaxes each form and saddle to 0.01 eV/Å or for 110 steps, with a saddle kept from moving along its unstable mode, or along its band if none is found. It counts as lost there if its fastest atom's distance to one of its 4 nearest neighbours changes by over 0.3 Å. Any band still running 120 minutes into the search is stopped, and so is any relaxation at 180 minutes.", "Fixed settings of the denser bands in PET-OMat: up to 12 hops that still have no saddle, and may decide the easiest path or the barrier that was asked for, get such bands from two starts, and keep the lower. Those have 7 to 35 images between their ends, whatever number the run has set, and springs of 5 eV/Å². FIRE moves them whole for up to 250 steps, and only then do their top images climb, by BFGS. They are given up 220 minutes into the search, and in this potential the search's other two limits on time are 180 minutes longer than usual.", "Fixed settings of DFT's correction of a hop: it takes up to 10 quasi-Newton steps, which start from the potential's force constants and move no atom over 0.2 Å. They end once the next is predicted to change the energy by under 0.02 eV, or 0.06 after the last that is allowed, and that change is added. A saddle whose first forces reach 0.15 eV/Å (rms) is also tested by a step off it, if any step is left.", "The remaining notes are on the crystal's structure and ground state.", "r²SCAN can choose the wrong magnetic order, or give one to a crystal that really has none."], "caution": "The crystal's structure or ground state is in some doubt; see the notes after the results.", "structure": {"cell": {"a": 5.195, "c": 10.42}, "sites": [["Cu", "4d", 0, 0.5, 0.25], ["Co", "2a", 0, 0, 0], ["Si", "2b", 0, 0, 0.5], ["S", "8i", 0.2376, 0.2376, 0.3785]], "relaxed_in": "r²SCAN", "starting_structure": "a measured one from the Crystallography Open Database"}, "values": {"barrier_eV": 0.22, "path_crosses_the_crystal": "in the ab plane", "hops_calculated_in_DFT": [{"between": "form A and form B", "atoms_move_by_Å": [2.05, 1.35], "saddle_above_the_lowest_form_eV": 0.2}, {"between": "form B and form B", "atoms_move_in_step": false, "atoms_move_by_Å": [1.37, 1.35, 1.35], "saddle_above_the_lowest_form_eV": 0.22}, {"between": "form B and form D", "atoms_move_in_step": false, "atoms_move_by_Å": [1.4, 1.35, 1.34], "saddle_above_the_lowest_form_eV": 0.22}, {"between": "form D and form D", "atoms_move_by_Å": [1.4, 1.39, 1.25], "saddle_above_the_lowest_form_eV": 0.22}, {"between": "form B and form D", "length_Å": 2.12, "saddle_above_the_lowest_form_eV": 0.23}, {"between": "form A and form B", "atoms_move_by_Å": [2.15, 1.47], "saddle_above_the_lowest_form_eV": 0.23}, {"between": "form B and form B", "atoms_move_in_step": false, "atoms_move_by_Å": [1.5, 1.47, 1.47], "saddle_above_the_lowest_form_eV": 0.24}, {"between": "form B and form B", "atoms_move_in_step": false, "atoms_move_by_Å": [1.47, 1.46, 1.35], "saddle_above_the_lowest_form_eV": 0.24}, {"between": "form B and form D", "length_Å": 2.28, "saddle_above_the_lowest_form_eV": 0.24}, {"between": "form B and form D", "atoms_move_in_step": false, "atoms_move_by_Å": [1.47, 1.39, 1.38], "saddle_above_the_lowest_form_eV": 0.25}], "energy_above_the_lowest_form_eV": {"form A": 0.0, "form C": 0.05, "form B": 0.11, "form D": 0.14}, "neighbours_of_the_ion_that_moves_farthest": {"at_the_limiting_saddle": "6 S at 2.44 to 2.80 Å, 1 Si at 2.47 Å and 2 Cu at 2.33 to 2.37 Å", "nearest_other_atom_there": "Co at 2.49 Å", "nearest_S_there_had_they_not_moved": "2.41 to 2.81 Å"}, "size_correction_in_the_barrier_eV": 0.01, "by_the_learned_potential_alone": {"barrier_eV": 0.23, "energies_along_the_limiting_hop_without_size_correction_eV": [0.12, 0.14, 0.19, 0.26, 0.26, 0.26, 0.2, 0.14, 0.12], "limiting_hop_bows_by_Å": 0.2}}, "ground_state": {"method": "r²SCAN", "program": "dft", "energy_above_hull_meV_per_atom": 0, "magnetic_order": "antiferromagnetic"}, "notes_on_the_results": {"notes": ["As the potential relaxes it, without DFT, the interstitial can rest in several forms. Form A is at (0.00, 0.50, 0.00), with 4 S at 2.33 Å, 2 Co at 2.61 Å, 2 Si at 2.71 Å and 2 Cu at 2.60 Å. Form B, which is 0.12 eV higher, is a pair of Cu atoms 2.43 Å apart, in place of one on a site of Cu. Form C, which is 0.13 eV higher, is at (0.00, 0.00, 0.24), with 4 S at 2.33 to 2.39 Å, 1 Co at 2.54 Å, 1 Si at 2.80 Å and 4 Cu at 2.61 Å. Form D, which is 0.14 eV higher, is a pair of Cu atoms 2.44 Å apart, in place of one on a site of Cu.", "The supercell's net moment is 0.0 μB with the interstitial at rest, and 0.0 at the saddle. Each was started from one pattern of spins, and other states of the spins or orbitals, which weren't searched, could shift the barrier.", "On the potential's interstitial and saddle, r²SCAN found forces of 0.08 eV/Å (rms). Relaxing them in r²SCAN moved atoms by up to 0.14 Å. That took 1 step for the interstitial and 1 step for the saddle.", "Of 23 candidate hops, the potential has a finished band for 17. The search dropped 4 of the 23 beforehand, for lying over about 5 eV halfway or for sliding to another resting place. With no correction for the cell's size, it has the limiting hop's top at 0.26 eV. The lowest hops that this calculation left to the potential are one from form B to form B, of 2.26 Å, with its top at 0.28 eV; one from form C to form D, in which 2 atoms move together, by 1.92 and 1.40 Å, at 0.33 eV; one from form C to form B, in which 2 atoms move, but not in step, by 2.11 and 1.35 Å, at 0.33 eV. Those with no finished band include one from form D to form D, in which 2 atoms move, by 2.20 and 2.19 Å, whose roughly relaxed middle lies at 0.59 eV.", "Joining hops into one network in all three directions takes 0.23 eV, by a calculation that rests partly on structures which only the potential relaxed.", "In the supercell the potential has 0.24 eV for the saddle that limits its own easiest path, and on the same structures, with no atom moved, a second potential, MACE-MPA-0, has 0.26 eV.", "The remaining notes are on the crystal's structure and ground state.", "Without a U, the gap in r²SCAN of a compound with moments on an open d shell can be several times too narrow."]}, "run_times": {"this_property": ["The learned potential PET-OMat, relaxations and nudged elastic bands for an interstitial's hops, then single points of the smaller cell in MACE-MPA-0 (65 atoms, at least 17 paths, minima and saddles relaxed again with 321 atoms): 7.9 min on 16 vCPUs (AMD EPYC).", "The learned potential PET-OMat, finite-difference Hessian to precondition DFT's steps, 14 runs (65 atoms): 38 to 57 s each on 4 vCPUs (AMD EPYC), summing to 11 min.", "r²SCAN single point, 28 runs (65 atoms, 9 k-points, spin-polarised, charged cell): 32 to 67 s each on 16 vCPUs (AMD EPYC), summing to 23 min.", "Together these used 8.9 vCPU-hours."]}}